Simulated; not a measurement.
{"formula": "Ni2Si", "space_group": "Pnma", "property": "the elastic constants, and the bulk, shear and Young's moduli", "method": {"name": "small strains, starting from the crystal as relaxed in revPBE", "program": "our DFT code", "run_in": "revPBE", "as_run": ["Our DFT code strained the relaxed crystal, in revPBE."], "by_quantity": ["bulk modulus: revPBE, Hill's mean"], "in_general": "The cell is strained slightly along each independent direction, its atoms are relaxed, and the elastic constants are read from the stresses, in the ground state's own method and magnetic order. The moduli are Hill's means for a dense polycrystal at 0 K. They say how a perfect crystal gives at first, and nothing of when it yields or breaks. Our DFT code, VASP or ABINIT gives the forces and stresses, and our own scripts fit the constants to them. Outside our DFT code they also relax the atoms, and they correct VASP's stress for its cutoff."}, "notes": ["Our DFT code strained the relaxed crystal, in revPBE."], "values": {"bulk_modulus_in_GPa": 181, "shear_modulus_in_GPa": 59, "Young's_modulus_in_GPa": 159}, "structure": {"cell": {"a": 5.055, "b": 3.751, "c": 7.109}, "sites": [["Ni", "4c", 0.0402, 0.25, 0.2034], ["Ni", "4c", 0.1693, 0.25, 0.5603], ["Si", "4c", 0.2138, 0.25, 0.8852]], "relaxed_in": "revPBE", "starting_structure": "a measured one from the Crystallography Open Database"}, "notes_on_the_results": {"notes": ["Elastic constants in GPa (atoms relaxed under strains of about 2%, x along a and y in the plane of a and b): C₁₁ = 199, C₁₂ = 142, C₁₃ = 136, C₂₂ = 320, C₂₃ = 148, C₃₃ = 310, C₄₄ = 50.5, C₅₅ = 52.7, C₆₆ = 64.7.", "A polycrystal, by Hill's mean: bulk modulus 181 GPa, shear modulus 58.9 GPa, Young's modulus 159 GPa, Poisson's ratio 0.35."]}, "run_times": {"this_calculation": ["Our DFT code, revPBE relaxation in a fixed cell for the elastic constants, 6 runs (12 atoms, 2,520 k-points): from 1.9 min (4 steps) to 3.8 min (5 steps) on 16 vCPUs, summing to 18 min."]}}